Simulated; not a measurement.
{"formula": "Bi4SeS5", "space_group": "C2/m", "property": "point defect", "of": {"defect": "Se vacancy"}, "method": {"name": "DD-RSH-CAM supercell at one k-point, with the atoms held where r²SCAN+rVV10 left them after a search in PBEsol, and corrected for its size", "program": "VASP 6.6.1, with our DFT code for the band gap and the permittivities, and pydefect 0.10.1 for the correction", "known_error": "Seven anion vacancies' levels were 0.2 eV from measured ones on average."}, "notes": ["Charges from +2 to 0 were calculated, in a supercell of 50 atoms whose images lie 10.7 Å apart. There, at one mean-value k-point, away from Γ, VASP relaxed seven defect structures with PBEsol, and then, with r²SCAN+rVV10, the best at each charge that the defect held. A relaxation stops, often at its first step in the second functional, once it is predicted to gain under 4 meV more in the first or 8 meV in the second, and that gain is counted. One that runs out of steps may have up to 50 meV left. The size correction (after Kumagai and Oba) uses a static permittivity of 62 to over 200 by axis.", "The remaining notes are on the crystal's structure and ground state.", "The ground state's two gaps alone don't show whether spin–orbit coupling has inverted the bands.", "Without spin–orbit coupling, the gap in r²SCAN+rVV10 of a compound of Pb, Bi or Po can be far wider than the real one, as it is in PbTe and Bi₂Te₃.", "With spin–orbit coupling a gap in r²SCAN+rVV10 is usually too narrow, unless the bands are inverted, so it needn't be nearer the real one than the gap without."], "caution": "Some of these results are doubtful; see the notes after them.", "values": {"host_band_gap_eV": 0.9, "stable_charges": [2, 0], "further_charges_may_be_stable": true, "transition_levels": [{"charges": "+2/0", "above_valence_band_eV": 0.37, "below_conduction_band_eV": 0.53}]}, "structure": {"cell": {"a": 17.618, "b": 4.066, "c": 8.15, "beta": 105.84}, "sites": [["Bi", "4i", 0.1827, 0, 0.1146], ["Bi", "4i", 0.4844, 0, 0.7229], ["Se", "2a", 0, 0, 0], ["S", "2c", 0, 0, 0.5], ["S", "4i", 0.3377, 0, 0.1353], ["S", "4i", 0.3327, 0, 0.6524]], "relaxed_in": "r²SCAN+rVV10", "starting_structure": "a calculated one from the Alexandria database"}, "ground_state": {"method": "r²SCAN+rVV10", "program": "our DFT code", "energy_above_hull_meV_per_atom": 102, "magnetic_order": "none"}, "notes_on_the_results": {"notes": ["VASP then ran DD-RSH-CAM on three of the defect's structures and on the perfect cell, with the atoms held. Those are the states that were stable in r²SCAN or might become so, and the hybrid hasn't tested any other charge. The valence-band top is the perfect cell's highest level, moved by r²SCAN's step from its k-point to the true top, and the gap of 0.9 eV is DD-RSH-CAM's by our DFT code. These values leave out spin–orbit coupling, which narrows the ground state's gap by 0.48 eV. DD-RSH-CAM's share of exact exchange falls from 100% at short range to 6% at long range, which is the inverse of the crystal's electronic permittivity, and is half way between at 0.4 Å.", "As the Fermi level rises through the gap, the defect's charge goes from +2 to 0. (+2/0) lies 0.37 eV above the valence-band top and 0.53 eV below the conduction-band bottom. It takes more than one electron at once (negative U), and there the charge +1 lies 0.16 eV higher. No negative state was found to be stable in the gap.", "Counting from the valence-band top, the study from r²SCAN+rVV10's energies, in HSE06's gap of 1.0 eV, has (+2/0) at 0.39 eV. That puts (+2/0) 0.60 eV below HSE06's conduction-band bottom.", "At a charge of +2, its 6 nearest Bi (at first 2.99 to 3.10 Å away) move by up to 0.3 Å outwards. At a charge of 0, its 6 nearest Bi (at first 2.99 to 3.10 Å away) move by up to 0.2 Å inwards.", "No run was made at a negative charge, since the search stops where PBEsol shows no level of the defect's own for more electrons, so such a state isn't ruled out. Not every starting structure settled in the search for a distortion that traps an electron at a charge of +2, so a lower state at a charge of +1 may have been missed."]}, "run_times": {"this_property": ["Our DFT code, r²SCAN DFPT permittivity and Born charges with their ground state (10 atoms, 96 k-points, 1,024-point k-mesh for the density and further k-points of its own for the field's response): 3.9 min on 16 vCPUs (AMD EPYC).", "Our DFT code, RPA@r²SCAN dielectric matrix at one q-point with its ground state (10 atoms, 3 k-points, 1,172 empty bands, 150 eV screening cutoff): 23 s on 16 vCPUs (AMD EPYC).", "Our DFT code, DD-RSH-CAM single point (10 atoms, 80 k-points): 3.4 min on 16 vCPUs (AMD EPYC).", "Our DFT code, DD-RSH-CAM's screened stand-in single point with band energies (10 atoms, 80 k-points, bands at 7 k-points): 5.5 min on 16 vCPUs (AMD EPYC).", "Our DFT code, r²SCAN single point, 2 runs (10 atoms): 6 s (36 k-points) and 20 s (160 k-points) on 4 vCPUs (Intel Xeon).", "Our DFT code, r²SCAN single point with band energies, 3 runs (10 atoms, 96 k-points): from 10 s (bands at 15 k-points) to 59 s (bands at 157 k-points) on 4 vCPUs (Intel Xeon), summing to 97 s.", "Our DFT code, HSE06 single point with band energies (10 atoms, 80 k-points, bands at 7 k-points): 4.8 min on 16 vCPUs (AMD EPYC).", "Our DFT code, r²SCAN single point with band energies (10 atoms, 80 k-points, bands at 4 k-points): 12 s on 4 vCPUs (AMD EPYC).", "Our DFT code, r²SCAN DFPT Γ-point phonons, permittivity and Born charges with their ground state (10 atoms, 96 k-points, 1,024-point k-mesh for the density and further k-points of its own for the field's response): 15 s on one H100 GPU.", "Our DFT code, r²SCAN DFPT Γ-point phonons with their ground state (10 atoms, 405 k-points): 34 min on 16 vCPUs (Intel Xeon 6975P-C).", "pydefect, finite-size charge corrections, 8 runs: 2 to 4 s each on 4 vCPUs (AMD EPYC), summing to 23 s.", "Its runs, timed or not, include those on the perfect crystal, and the semilocal search for the defect's structures."]}}